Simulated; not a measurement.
{"formula": "NaMnAm3Ti3O12", "space_group": "P1", "property": "altermagnetism and spin splitting", "method": {"name": "r²SCAN+U (U = 1.7 eV on Mn and 1.4 eV on Ti)", "program": "dft", "known_error": "Its classing of a given order agreed with a second analysis for all 137 antiferromagnets in our tests, so it is as sure as the calculated order and structure."}, "notes": ["The values leave out spin–orbit coupling.", "The remaining notes are on the crystal's structure and ground state.", "One compound that might be among its lowest competing phases, Na₅Mn₆Am₁₁Ti₁₀O₄₈ (structure by analogy, space group P1, with 80 atoms in its primitive cell), went uncalculated, so the energy above the hull may be too low.", "Nearly all the compounds of Am from which the hull is built are copies of like elements' compounds, so a missing competing phase is likelier than usual.", "A partly filled 5f shell has several states in r²SCAN, and a calculation can end in one that is up to 0.1 eV per atom above the lowest, with another gap and another ranking of the magnetic orders. In our tests against measurement, r²SCAN bound trivalent americium too weakly, by about 0.8 eV for each Am atom, and tetravalent by 0.4. So it can make americium divalent where it really isn't.", "The moments on americium are the spins alone, without the orbital moment. In trivalent americium, the usual kind, the orbital moment cancels the spin, so americium may really have no moment.", "r²SCAN puts the filled 5f levels of americium too high and the empty ones too low, so the real gap may be much wider than r²SCAN's, as it was by 1.5 to 2 eV in our tests of three dioxides.", "r²SCAN+U can choose the wrong magnetic order, or give one to a crystal that really has none."], "caution": "The crystal's structure or ground state is in some doubt; see the notes after the results.", "values": {"is_altermagnet": false, "largest_spin_moment_within_a_sphere_μB": 5.4}, "structure": {"cell": {"a": 5.431, "b": 5.574, "c": 7.819, "alpha": 89.86, "beta": 90.22, "gamma": 90.11}, "sites": [["Na", "1a", 0.009, 0.0072, 0.0062], ["Mn", "1a", 0.5071, 0.9845, 0.2437], ["Am", "1a", 0.007, 0.9356, 0.4932], ["Am", "1a", 0.4945, 0.4334, 0.4948], ["Am", "1a", 0.5101, 0.5323, 0.0051], ["Ti", "1a", 0.0075, 0.4691, 0.7506], ["Ti", "1a", 0.003, 0.4775, 0.2402], ["Ti", "1a", 0.5178, 0.9787, 0.7583], ["O", "1a", 0.0788, 0.4517, 0.9961], ["O", "1a", 0.1914, 0.1957, 0.3058], ["O", "1a", 0.2053, 0.1934, 0.7006], ["O", "1a", 0.2974, 0.6826, 0.713], ["O", "1a", 0.3071, 0.6603, 0.285], ["O", "1a", 0.4322, 0.959, 0.9851], ["O", "1a", 0.5861, 0.0033, 0.512], ["O", "1a", 0.6941, 0.2939, 0.7804], ["O", "1a", 0.6946, 0.3123, 0.2193], ["O", "1a", 0.7972, 0.775, 0.7851], ["O", "1a", 0.8296, 0.7732, 0.2214], ["O", "1a", 0.9295, 0.5026, 0.5059]], "relaxed_in": "r²SCAN+U (U = 1.7 eV on Mn and 1.4 eV on Ti)", "starting_structure": "a guess, made by putting other elements into another crystal's structure, with its cell estimated from like compounds, by learned potentials and a fit to DFT's volumes"}, "ground_state": {"method": "r²SCAN+U", "program": "dft", "energy_above_hull_meV_per_atom": 26, "magnetic_order": "antiferromagnetic"}, "notes_on_the_results": {"notes": ["In the calculated order, spins are opposed in all of the Am3–Mn pairs at 3.14 Å and in all of the Am2–Mn pairs at 3.19 Å. An element's sites are numbered as they come in the structure. The real crystal's pattern can be another.", "It isn't an altermagnet, since a translation takes one spin's atoms to the other's, which makes the two spins' bands the same at every k-point. None of the orders that were searched is one.", "The remaining notes are on the crystal's structure and ground state.", "The ground state's band edges weren't searched for again with spin–orbit coupling, so its gap with that may be too wide."]}}